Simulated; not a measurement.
{"formula": "C2H6KO10P2V2", "space_group": "P-1", "property": "band gap", "method": {"name": "HSE06, without phonons or spin–orbit coupling", "program": "dft", "known_error": "In our tests on seven magnetic oxides of Ti or V, HSE06's gap was 0.9 to 2.2 eV wider than the measured one."}, "notes": ["Excitations within a partly filled d shell can absorb light far below this gap.", "Coordinates of k are in the reciprocal axes of the conventional cell.", "The remaining notes are on the crystal's structure and ground state.", "r²SCAN+U+rVV10 can choose the wrong magnetic order, or give one to a crystal that really has none.", "A U can give moments to a compound with one d electron that really has none, as it does the metal SrVO₃, and VO₂, whose ions really pair."], "caution": "The crystal's structure or ground state is in some doubt; see the notes after the results.", "values": {"band_gap_eV": 3.51, "gap_type": "direct", "valence_top_at": "zone-boundary point k = (0.5, 0, 0.5)", "conduction_bottom_at": "zone-boundary point k = (0.5, 0, 0.5)", "least_direct_gap_eV": 3.51, "sizes_of_the_largest_moments_within_atomic_spheres_μB": {"V": 0.73, "O": 0.11}}, "structure": {"cell": {"a": 7.287, "b": 7.936, "c": 9.932, "alpha": 73.68, "beta": 69.79, "gamma": 79.89}, "sites": [["K", "2i", 0.1742, 0.1834, 0.3634], ["V", "2i", 0.1966, 0.7325, 0.2491], ["V", "2i", 0.2468, 0.9853, 0.7315], ["H", "2i", 0.1345, 0.5201, 0.8389], ["H", "2i", 0.2171, 0.4497, 0.9939], ["H", "2i", 0.2765, 0.4951, 0.5739], ["H", "2i", 0.4434, 0.5264, 0.6576], ["H", "2i", 0.4326, 0.1635, 0.9144], ["H", "2i", 0.4538, 0.824, 0.9709], ["C", "2i", 0.0923, 0.4522, 0.956], ["C", "2i", 0.4165, 0.5465, 0.5522], ["P", "2i", 0.0454, 0.2323, 0.9704], ["P", "2i", 0.3976, 0.7797, 0.4769], ["O", "2i", 0.0191, 0.177, 0.6641], ["O", "2i", 0.0009, 0.8681, 0.8678], ["O", "2i", 0.1386, 0.7445, 0.0767], ["O", "2i", 0.204, 0.5251, 0.3251], ["O", "2i", 0.2226, 0.147, 0.8678], ["O", "2i", 0.2263, 0.8647, 0.5856], ["O", "2i", 0.3491, 0.8195, 0.3311], ["O", "2i", 0.4045, 0.1542, 0.5559], ["O", "2i", 0.4177, 0.8552, 0.7858], ["O", "2i", 0.4569, 0.7946, 0.0726]], "relaxed_in": "r²SCAN+U+rVV10 (U = 1 eV on V)", "starting_structure": "a measured one from the Crystallography Open Database"}, "ground_state": {"method": "r²SCAN+U+rVV10", "program": "dft", "energy_above_hull_meV_per_atom": 135, "band_gap_eV": 1.97, "magnetic_order": "ferromagnetic", "kind_of_order_is_decided_in_this_method": false}, "notes_on_the_results": {"notes": ["Both edges belong to the majority spin.", "The remaining notes are on the crystal's structure and ground state.", "The magnetic order is undecided, since the lowest states are too close to rank with confidence.", "The gap depends on the order: in r²SCAN+U+rVV10 and on the same k-points, another state, with opposed spins and no net moment, has a gap that is 0.12 eV wider."]}, "run_times": {"this_property": ["HSE06 single point with band energies (46 atoms, 18 k-points, bands at 6 k-points, spin-polarised): 65 s on 32 vCPUs (Intel Xeon)."]}}